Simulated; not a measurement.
{"material": "amorphous Si₄₄H₃₃N₂₃ at 2.417 g/cm³", "family": "covalent amorphous films", "design": {"base": "Si", "second": "N", "second_percent": 23, "third": "H", "third_percent": 33, "fourth": null, "fourth_percent": 0, "packing": 101}, "nominal_atomic_percent": {"H": 33.0, "N": 23.0, "Si": 44.0}, "method": "One cell of this glass, which learned potentials quenched from the melt and DFT then relaxed. One cell's values scatter about the glass's. Springs hindered gas molecules from forming while it was hot, and where there is Si they also hinder any O from bonding to C or H. The density is an input. So fast a quench leaves far more dangling bonds than a real film has, and the composition may really crystallise or unmix. VASP then calculated the cells in r²SCAN+rVV10 at one k-point, without spin. A cell counts as relaxed if no force is over 0.15 eV/Å. A learned potential proposes how the ions follow a strain or a field, and directions in which it slides are pinned. That can leave one cell's modulus a fifth too high. The moduli are Voigt's averages, an upper bound. Neighbours are counted within 0.4 Å of the sum of their covalent radii but not across four-membered rings, and their means are over the atoms other than hydrogen. The mean bond length averages each kind of bond's median, and leaves out bonds to hydrogen. The formation energy is from the elements' crystals and molecules, whose runs had their own cutoff and k-meshes, with no correction. The electrons' responses are plain r²SCAN's. The spectrum is of independent electrons on a finer mesh, with the empty bands raised by HSE06's shift. The index is at 633 nm, from ε∞ in a finite field, with that spectrum's dispersion. A defect's absorption can pull a cell's index below √ε∞.", "check_against_measurements": {"summary": "Against measurements on deposited films, at their measured densities, this method's mean error, and its root-mean-square error in a change, were: Young's modulus 15% high and 31% (9 cases, and 4 with no value); index 31% high and 76% (10 cases, and 7 with no value); dielectric constant κ 4% low and 23% (13 cases, and 1 with no value). Over amorphous materials of all sorts, they were 1% high and 2% for 50 bond lengths, and 1% high and 13% for 53 coordination numbers. The index did no better than predicting no change. No formation energy or thermal conductivity was compared.", "properties": {"Young's modulus": {"bar": "missed, with an error in a change of 31%, against a bar of 22% and 143% for predicting no change", "least_change_taken_as_resolved": "37%"}, "dielectric constant κ": {"bar": "missed, with an error in a change of 23%, against a bar of 15% and 40% for predicting no change", "least_change_taken_as_resolved": "27%"}, "mean bond length": {"bar": "missed, with an error in a change of 2.7% among films, against a bar of 2% and 22% for predicting no change", "least_change_taken_as_resolved": "4%"}, "mean coordination number": {"bar": "missed, with an error in a change of 13% (15% among films), against a bar of 10% and 69% for predicting no change", "least_change_taken_as_resolved": "17%"}}, "failed": {"refractive index": "an error in a change of 76%, against a bar of 3.5% and 18% for predicting no change"}}, "atoms_in_the_cell": {"H": 42, "N": 30, "Si": 56}, "density_g_per_cm3": 2.417, "youngs_modulus_gpa": 117.067, "mean_coordination": 3.663, "mean_bond_length_angstrom": 1.932, "formation_energy_ev_per_atom": -0.326, "pressure_gpa": 5.156, "bulk_modulus_gpa": 92.015, "shear_modulus_gpa": 45.447, "failures": [], "structure_from_the_learned_potential": {"cubic_cell_side_angstrom": 11.182, "positions_angstrom": {"H": [[8.913, 9.555, 2.886], [1.668, 4.827, 7.576], [1.304, 11.057, 9.492], [2.861, 2.22, 5.508], [4.618, 0.701, 9.335], [4.846, 2.674, 6.94], [10.697, 4.395, 6.84], [7.229, 8.278, 8.508], [6.764, 3.043, 2.567], [4.818, 6.578, 8.806], [4.566, 6.51, 6.525], [9.808, 8.46, 1.168], [11.009, 6.513, 2.127], [3.94, 8.99, 9.437], [5.972, 3.089, 0.732], [9.271, 4.691, 3.639], [6.343, 10.279, 7.549], [9.611, 10.125, 5.114], [9.664, 8.699, 7.36], [10.299, 10.917, 2.029], [8.445, 2.159, 0.477], [0.767, 7.265, 4.367], [9.1, 6.804, 3.052], [3.521, 2.772, 8.493], [3.959, 10.805, 10.911], [7.787, 6.335, 8.184], [10.172, 6.612, 8.331], [8.474, 0.519, 4.183], [6.545, 10.678, 5.065], [4.513, 2.574, 1.935], [2.496, 7.325, 6.164], [6.738, 0.941, 8.319], [8.452, 10.279, 8.791], [4.513, 4.728, 5.941], [10.367, 1.148, 3.888], [8.416, 10.841, 6.535], [8.54, 3.74, 5.056], [3.146, 0.532, 4.289], [8.609, 2.718, 2.578], [3.128, 1.153, 8.121], [4.318, 1.309, 0.617], [3.778, 4.776, 7.699]], "N": [[1.905, 4.281, 9.877], [4.806, 4.319, 10.015], [7.571, 9.087, 11.083], [0.91, 9.354, 5.799], [3.2, 5.278, 3.83], [10.335, 8.919, 9.879], [7.688, 5.139, 1.63], [4.755, 8.78, 0.458], [10.471, 4.058, 1.522], [9.781, 1.891, 6.438], [10.751, 10.981, 7.907], [3.057, 10.267, 2.132], [2.894, 7.529, 2.022], [0.519, 2.461, 8.41], [9.171, 1.846, 9.259], [8.189, 3.856, 7.599], [3.346, 6.607, 10.688], [0.577, 6.655, 10.38], [4.967, 2.903, 4.348], [7.067, 1.82, 5.94], [1.895, 9.083, 10.955], [7.594, 4.139, 10.214], [4.792, 5.451, 1.598], [8.973, 6.641, 10.656], [6.288, 6.551, 10.88], [10.248, 4.379, 9.63], [6.056, 5.488, 4.019], [1.514, 8.326, 8.299], [1.929, 5.172, 1.281], [6.571, 7.654, 2.201]], "Si": [[1.545, 4.757, 4.188], [6.037, 0.973, 9.609], [6.549, 8.831, 7.325], [2.086, 2.458, 2.316], [5.019, 5.199, 8.346], [1.614, 10.864, 10.926], [7.177, 5.243, 7.405], [10.957, 1.333, 5.233], [0.798, 3.703, 7.184], [8.395, 2.877, 6.219], [10.812, 0.381, 0.792], [5.589, 2.241, 2.861], [2.796, 8.81, 3.109], [6.41, 8.97, 3.349], [1.193, 7.882, 6.65], [1.524, 2.789, 5.258], [9.268, 6.759, 4.523], [0.846, 9.534, 4.043], [2.904, 1.664, 0.307], [6.308, 5.927, 2.391], [4.511, 7.983, 6.689], [4.455, 10.401, 1.063], [7.125, 6.098, 5.244], [10.336, 1.452, 8.037], [7.711, 0.313, 5.428], [8.981, 1.051, 10.82], [4.474, 9.023, 4.65], [6.298, 8.078, 0.527], [9.16, 8.326, 11.039], [5.371, 1.984, 5.739], [6.316, 11.14, 2.207], [9.76, 9.704, 8.443], [0.185, 6.274, 5.38], [3.286, 3.274, 9.847], [7.223, 10.824, 0.009], [3.143, 9.045, 8.204], [0.722, 10.869, 6.583], [3.223, 5.852, 2.228], [10.289, 6.069, 9.701], [0.185, 2.611, 0.996], [6.179, 3.172, 10.475], [0.793, 8.288, 9.87], [4.16, 0.007, 5.407], [9.744, 9.129, 4.032], [8.943, 4.122, 2.319], [4.644, 4.586, 4.507], [7.52, 8.34, 5.289], [8.812, 3.552, 9.173], [1.896, 5.679, 10.822], [2.067, 0.233, 3.012], [2.872, 11.153, 7.303], [0.44, 3.329, 9.912], [0.447, 5.165, 2.178], [3.186, 8.092, 0.4], [7.724, 5.596, 11.138], [4.79, 5.752, 11.089]]}}, "structure_relaxed_by_dft": {"cubic_cell_side_angstrom": 11.182, "positions_angstrom": {"H": [[8.896, 9.652, 2.819], [1.761, 4.757, 7.537], [1.359, 11.069, 9.474], [2.803, 2.265, 5.432], [4.647, 0.735, 9.269], [4.852, 2.663, 7.006], [10.747, 4.436, 6.863], [6.902, 8.405, 8.663], [7.029, 2.854, 2.903], [4.938, 6.649, 8.823], [4.526, 6.555, 6.541], [9.843, 8.46, 1.213], [0.002, 6.717, 1.955], [3.917, 9.078, 9.434], [6.037, 3.144, 0.749], [8.964, 4.253, 3.691], [6.134, 10.391, 7.522], [9.635, 9.843, 5.091], [9.644, 8.69, 7.371], [10.307, 10.895, 1.932], [8.362, 2.143, 0.367], [0.802, 7.301, 4.407], [9.641, 6.092, 3.001], [3.517, 2.811, 8.468], [4.058, 10.799, 10.888], [7.777, 6.381, 8.139], [10.133, 6.612, 8.327], [8.443, 0.439, 4.185], [6.484, 10.643, 5.121], [4.798, 2.634, 1.92], [2.443, 7.27, 6.194], [6.832, 0.983, 8.371], [8.422, 10.269, 8.789], [4.41, 4.674, 5.973], [10.259, 1.098, 3.914], [8.478, 10.755, 6.487], [8.482, 3.672, 5.059], [3.209, 0.627, 4.229], [8.618, 2.61, 2.066], [3.112, 1.206, 8.131], [4.4, 1.312, 0.617], [3.766, 4.87, 7.73]], "N": [[1.906, 4.304, 9.86], [4.819, 4.334, 10.002], [7.574, 9.094, 11.159], [0.909, 9.379, 5.778], [3.149, 5.288, 3.849], [10.318, 8.943, 9.908], [7.655, 5.118, 1.624], [4.75, 8.779, 0.499], [10.489, 4.138, 1.553], [9.788, 1.894, 6.445], [10.742, 10.978, 7.911], [2.997, 10.3, 2.081], [2.886, 7.531, 2.026], [0.528, 2.467, 8.415], [9.17, 1.861, 9.229], [8.165, 3.858, 7.592], [3.351, 6.624, 10.674], [0.582, 6.668, 10.354], [4.972, 2.87, 4.388], [7.059, 1.738, 5.985], [1.893, 9.103, 10.958], [7.594, 4.172, 10.197], [4.771, 5.45, 1.592], [8.989, 6.653, 10.694], [6.289, 6.572, 10.912], [10.246, 4.387, 9.63], [5.982, 5.464, 4.029], [1.469, 8.382, 8.301], [1.922, 5.186, 1.269], [6.573, 7.626, 2.255]], "Si": [[1.456, 4.881, 4.24], [6.062, 0.97, 9.628], [6.378, 8.928, 7.377], [2.184, 2.524, 2.304], [5.04, 5.266, 8.338], [1.658, 10.894, 10.917], [7.197, 5.279, 7.333], [10.927, 1.336, 5.211], [0.827, 3.677, 7.15], [8.371, 2.835, 6.238], [10.841, 0.482, 0.781], [5.723, 2.199, 2.96], [2.762, 8.842, 3.092], [6.484, 8.865, 3.511], [1.162, 7.904, 6.651], [1.467, 2.82, 5.146], [9.282, 6.728, 4.325], [0.82, 9.536, 4.015], [2.976, 1.684, 0.319], [6.286, 5.894, 2.407], [4.4, 8.031, 6.662], [4.449, 10.409, 1.074], [7.207, 6.079, 5.132], [10.344, 1.454, 8.037], [7.693, 0.231, 5.438], [8.986, 1.043, 10.77], [4.445, 9.053, 4.62], [6.295, 8.083, 0.592], [9.169, 8.342, 11.091], [5.363, 1.962, 5.801], [6.301, 11.067, 2.292], [9.744, 9.7, 8.452], [0.097, 6.351, 5.423], [3.293, 3.298, 9.833], [7.252, 10.835, 0.079], [3.097, 9.096, 8.21], [0.704, 10.873, 6.583], [3.208, 5.849, 2.233], [10.281, 6.086, 9.701], [0.236, 2.692, 1.055], [6.201, 3.187, 10.486], [0.773, 8.315, 9.879], [4.105, 0.023, 5.402], [9.715, 8.999, 3.871], [8.897, 4.041, 2.252], [4.586, 4.564, 4.533], [7.609, 8.276, 5.532], [8.804, 3.567, 9.158], [1.902, 5.698, 10.812], [2.032, 0.262, 3.002], [2.834, 0.024, 7.315], [0.439, 3.345, 9.919], [0.427, 5.317, 2.169], [3.181, 8.094, 0.409], [7.72, 5.614, 11.15], [4.791, 5.769, 11.091]]}}, "run_times": ["melt and quenches on learned NEPs in LAMMPS, and an anneal on PET-MAD-S 1.6, 6 runs (128 to 132 atoms): 3,506 to 6,059 s each on 4 vCPUs (Intel Xeon).", "r²SCAN+rVV10 relaxation in VASP, 6 runs (128 to 132 atoms): 527 to 978 s each on 16 vCPUs (AMD EPYC, Intel Xeon).", "r²SCAN response to a field in VASP, 4 runs (129 to 132 atoms): 1,289 to 2,078 s each on 16 vCPUs (AMD EPYC).", "r²SCAN+rVV10 force constants in VASP, 4 runs (129 to 132 atoms): 770 to 1,198 s each on 16 vCPUs (AMD EPYC).", "r²SCAN+rVV10 elastic constants in VASP, 6 runs (128 to 132 atoms): 694 to 1,306 s each on 16 vCPUs (AMD EPYC, Intel Xeon).", "HSE06 levels in VASP, 4 runs (129 to 132 atoms): 82 to 207 s each on 16 vCPUs (AMD EPYC, Intel Xeon).", "r²SCAN optical spectrum in VASP, 4 runs (129 to 132 atoms): 323 to 628 s each on 16 vCPUs (AMD EPYC, Intel Xeon)."]}